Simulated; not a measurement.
{"formula": "Ba3AgSn3", "space_group": "C2/m", "property": "electric field gradients and quadrupole couplings", "method": {"name": "r²SCAN", "program": "dft", "known_error": "In our tests on 74 crystals, 83 quadrupole couplings of various elements lay typically 10% from the measured ones, and within 25% four times in five, though small ones can be far off."}, "notes": ["The gradients are for atoms at rest. Vzz is the tensor's principal value of largest size. A coupling is the size of eQVzz/h, for the isotope's tabulated quadrupole moment Q (Stone, IAEA, INDC(NDS)-0833, 2021). A site's number counts its element's sites in the structure's order.", "Spin–orbit coupling is left out, which can move the gradients at and beside Sn. In our tests it moved some heavy elements' by next to nothing, and Bi's in Bi₂Se₃ by over half."], "caution": "Some of these results are doubtful; see the notes after them.", "structure": {"cell": {"a": 12.57, "b": 5.137, "c": 16.887, "beta": 110.57}, "sites": [["Ba", "4i", 0.0328, 0, 0.2728], ["Ba", "4i", 0.1748, 0, 0.5793], ["Ba", "4i", 0.3183, 0, 0.8913], ["Ag", "4i", 0.3939, 0, 0.1206], ["Sn", "4i", 0.0702, 0, 0.9499], ["Sn", "4i", 0.3274, 0, 0.2702], ["Sn", "4i", 0.4649, 0, 0.575]], "relaxed_in": "r²SCAN", "starting_structure": "a calculated one from the Alexandria database"}, "values": {"sites": {"Ba1": {"Vzz_1e21_V_per_m2": -2.94, "asymmetry": 0.71, "Vzz_axis": "towards a neighbouring Sn", "isotope": "137Ba", "quadrupole_coupling_size_MHz": 16.8, "highest_NQR_line_MHz": 9.08}, "Ba2": {"Vzz_1e21_V_per_m2": -2.57, "asymmetry": 0.54, "Vzz_axis": "at 47° to its shortest bond (to Sn)", "isotope": "137Ba", "quadrupole_coupling_size_MHz": 14.7, "highest_NQR_line_MHz": 7.67}, "Ba3": {"Vzz_1e21_V_per_m2": 3.89, "asymmetry": 0.16, "Vzz_axis": "at 16° to its shortest bond (to Sn)", "isotope": "137Ba", "quadrupole_coupling_size_MHz": 22.2, "highest_NQR_line_MHz": 11.2}, "Ag": {"Vzz_1e21_V_per_m2": 13.7, "asymmetry": 0.12}, "Sn1": {"Vzz_1e21_V_per_m2": 4.41, "asymmetry": 0.53}, "Sn2": {"Vzz_1e21_V_per_m2": 17.4, "asymmetry": 0.29}, "Sn3": {"Vzz_1e21_V_per_m2": -14.4, "asymmetry": 0.92}}}, "ground_state": {"method": "r²SCAN", "program": "dft", "energy_above_hull_meV_per_atom": 22, "magnetic_order": "none"}, "notes_on_the_results": {"notes": ["At Ag, Sn1, Sn2 and Sn3, a coarser mesh of k-points may change the gradient by up to a quarter, or by 0.04 × 10²¹ V/m² where it is small.", "Where the asymmetry is near 1, Vzz's sign and axis say little."]}, "run_times": {"this_property": ["r²SCAN single point with electric field gradients, 2 runs (14 atoms): 21 s (200 k-points) and 33 s (441 k-points) on 16 vCPUs (AMD EPYC)."]}}